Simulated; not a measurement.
{"formula": "UOTe", "space_group": "P4/nmm", "property": "magnetic ordering temperature, exchange couplings and magnons", "method": {"name": "r²SCAN linear response, with a classical Monte Carlo", "program": "The DFT code and UppASD 6.0.2", "known_error": "Our tests had too few crystals with such spins to give its error, but a weak ferromagnet's temperature can be over ten times too high."}, "notes": ["These values belong to the calculated collinear order, which may well not be the real one, and another order would have others.", "The spins are turned slightly, with all the electrons free to relax, and the energy is mapped on E = −Σ J e·e over pairs of unit vectors, so a positive J favours parallel spins.", "The response is on a k-mesh of 864 points, with 72 empty bands and a smearing of 0.1 eV.", "The Curie–Weiss temperature is much rougher than an ordering temperature, and can have the wrong sign where couplings compete.", "The remaining notes are on the crystal's structure and ground state.", "A partly filled 5f shell has several states in r²SCAN, and a calculation can end in one that is up to 0.1 eV per atom above the lowest, with another gap and another ranking of the magnetic orders. In our tests, r²SCAN's volumes for metals with moments on uranium ran from 4% too small to 7% too large.", "DFT can miss strong correlation in the 5f bands of uranium, so the real states at the Fermi level may be quite different.", "Without a U, r²SCAN can turn an insulating oxide or halide with moments into a metal.", "r²SCAN can give a metal moments that are too large, or that the real one lacks, and can choose the wrong order."], "caution": "Some of these results are doubtful; see the notes after them.", "structure": {"origin_choice": 2, "cell": {"a": 4.035, "c": 7.634}, "sites": [["U", "2c", 0.25, 0.25, 0.1618], ["O", "2a", 0.75, 0.25, 0], ["Te", "2c", 0.25, 0.25, 0.6388]], "relaxed_in": "r²SCAN", "starting_structure": "a measured one from the Crystallography Open Database"}, "values": {"curie_temperature_K": null}, "measured": ["The measured magnetic order is antiferromagnetic, in a down-up-up-down pattern that doubles the cell, at 5 K, by neutron diffraction, on coaligned single crystals (Rehfuss et al., arXiv:2606.06678, 2026).", "The measured Néel temperature is about 150 K, by neutron diffraction, on coaligned single crystals (Rehfuss et al., arXiv:2606.06678, 2026).", "A real order can be non-collinear, or repeat over a longer distance than any of the few arrangements that are calculated."], "ground_state": {"method": "r²SCAN", "program": "dft", "energy_above_hull_meV_per_atom": 0, "magnetic_order": "ferromagnetic"}, "notes_on_the_results": {"notes": ["Because of the f moments of U, none of the figures below is given as a value.", "An oxide or a halide without a gap is often a false metal, whose couplings can be far from the real crystal's.", "In this calculation it is a metal. Its spins are U 2.02 μB, with what they induce around them. The moment on Te (0.10 μB) counts as induced, and not as a spin. Spin–orbit coupling is left out, and the functional describes the f moments of U badly, so what follows may be far from the truth.", "The chief couplings in meV, each with the first atom's number of such neighbours: U–U +1.55 (4 at 3.77 Å), +3.21 (4 at 4.04 Å), +1.38 (4 at 5.71 Å), +1.50 (4 at 5.90 Å), +0.16 (8 at 6.84 Å), +0.25 (8 at 8.21 Å). They are chosen by strength, number and nearness, and the strongest left out is U–U +0.33 (4 at 8.07 Å).", "All of one atom's couplings add up to: U +36.2 meV. The model fades them out between 7 and 14 Å, and each sum is of the faded ones, though the chief couplings are given whole.", "In the model this order is stable against every small turn, so no spiral, canting or other order lies lower.", "In a classical Monte Carlo (UppASD) it orders at 119 K, against 140 K in mean field. The Curie–Weiss temperature is +140 K.", "Magnons, by UppASD's linear spin-wave theory without anisotropy: their band is 43 meV wide, and the stiffness D of ħω = Dq² is 162 meV Å², the geometric mean of three principal values that run from 100 to 200. That is an exchange stiffness A of 2.1 pJ/m. The higher magnons would be broadened by the electrons' spin flips.", "The remaining notes are on the crystal's structure and ground state.", "The ground state's moments on uranium are the spins alone, without the orbital moments that spin–orbit coupling brings. The real moments on uranium, and their order, may be quite different, and in many such metals they vanish.", "Spin–orbit coupling takes the ground state's density of states at the Fermi level from 0.23 to 0.17 per eV per atom."]}, "run_times": {"this_property": ["r²SCAN single point (6 atoms, 128 k-points, spin-polarised, light settings): 11 s on 4 vCPUs (AMD EPYC).", "r²SCAN single point with exchange couplings (6 atoms, 864 k-points, spin-polarised): 4.5 min on 16 vCPUs (AMD EPYC).", "UppASD, classical Heisenberg Monte Carlo temperature scan with the model's ground state and spin waves (2 spins and 170 couplings per cell, supercells of some thousands of spins): 20 s on 16 vCPUs (AMD EPYC).", "Together these used 78 vCPU-minutes."]}}